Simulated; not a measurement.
{"title": "Selective deposition: binding and first reactions of Hf(NEtMe)₄ [tetrakis(ethylmethylamido)hafnium] on amorphous SiO₂ with 4.1 OH per nm²", "notation": "A star marks what is bound to the surface. NEtMe is ethylmethylamido.", "series": [{"series": "Selective deposition: Hf(NEtMe)₄ [tetrakis(ethylmethylamido)hafnium] on each surface", "what_changes": "the surface"}, {"series": "Selective deposition: each precursor on amorphous SiO₂ with 4.1 OH per nm²", "what_changes": "the precursor"}], "method": {"slab": "The slab was cut from a glass that the learned potential PET-MAD-S 1.6 quenched from the melt, and that r²SCAN+rVV10 relaxed to zero stress. Its lower part is held, and the cut bonds there are capped with H or OH. That potential chose which silanols to condense, and annealed the top, and r²SCAN+rVV10 then chose among several forms. For this record DFT relaxed all but the 34 held atoms of the slab's 101 (Si₂₉H₁₂O₆₀), in a periodic cell of 12.05 by 12.04 Å at 91° (1.45 nm²) that is 32.5 Å high.", "dft": "Plane-wave PAW DFT, with a cutoff of 540 eV (around which the plane waves fade out), the Γ point alone, Gaussian smearing of 0.01 eV and a dipole correction. Each gas is one molecule in a box, at the same cutoff. Structures were converged on r²SCAN+rVV10's own forces, to 0.03 eV/Å unless a doubt says otherwise, by our optimiser, in which a learned potential only chooses the next point. Each energy is then a single point with a search for lower electronic states, magnetic ones included. The values in HSE06-D3(BJ), optB88-vdW, rev-vdW-DF2 and ωB97M-V are such single points on r²SCAN+rVV10's structures, and not those methods' own minima or saddles.", "search_for_poses": "Poses of the whole molecule were proposed by the learned potential PET-MAD-S 1.6.0 and another learned potential, from 240 starts and by brief heating. DFT relaxed 10 of the lowest. The bound state is the lowest that stayed whole, of those and of the reactions' own starts, and a lower one may exist.", "search_for_reactions": "The sorts of reaction were chosen by rule, from the molecule's groups and the face's sites. Each was searched with the potential PET-MAD (PET-MAD-S 1.6, learned from r²SCAN without spin), with D3(BJ) added, from many docked starts at a few sites of each kind and from the lowest poses, by climbing from half-made bonds and by driving them. A second search with a learned potential proposed further paths. DFT followed the likeliest paths of the likeliest sorts, going by their tops and by how firmly their products are held. A product is its own path's, and a lower one may lie at another site. No barrier was searched for between the gas, the bound state and a path's own start. A lower path, or another reaction altogether, may exist.", "states": "All of these are r²SCAN+rVV10's, unless a key names another method. An atom's number is its place in the cell, and a bonded neighbour is any atom within about 1.3 times the sum of the covalent radii, which at a saddle can be a mere contact. Energies count from the surface before the step, with any arriving gas far away. An imaginary wavenumber is from DFT's curvature along a direction that the optimiser's model gave, so its size is a lower limit. A slab's gap and edges are those of the whole thin slab at its k-points, surface states and underside included, so they aren't the material's own. Where a molecule has no bound empty level, its LUMO is a state of its box. The dipole is the whole cell's, and is positive where its positive end is on top. Positions are those of the molecule and the atoms that hold it, with the vacuum along +z."}, "known_errors": ["This method's transition states missed our check against measurements: r²SCAN+rVV10 put 18 of 19, mostly of small molecules on silicon and metals, lower against the gas than experiments do, and was off by 0.38 eV on average (76% of their mean size, or 3.7 decades in a rate at 250 °C), and rev-vdW-DF2 by 0.30 eV (59%). A second check judged r²SCAN+rVV10's mean errors by pass marks that we fixed beforehand. Its measurements are mostly of small molecules, and its desorptions mostly of weakly bound ones, near 200 K. The 55 free-energy barriers to desorption from metals were 22% off, mostly too high, which passes, but is no better than guessing one value for all (rev-vdW-DF2 was 30% off, mostly too low, and misses). Without Au and Ag r²SCAN+rVV10's error is 32%, which would miss. The 31 on bare oxides and graphite were 18% off, which passes (rev-vdW-DF2 was 29% off, and misses). The 20 prefactors of desorption were 1.5 decades off, mostly too high, which only just passes, but is no better than guessing one value for all. The 16 free-energy barriers to a first reaction on metals were 26% off, mostly too low, which misses (rev-vdW-DF2 was 26% off, mostly too low, and misses). The 14 free-energy barriers to a layer's decomposition on metals were 51% off, mostly too high, which misses, and is no better than guessing one value for all (rev-vdW-DF2 was 50% off, and misses). The worst was four times too high, in a perfect layer that left its fragments no free site, and 3 more layers gave no value. The 10 chances that a precursor reacts at a collision were 4.2 decades off, too high in 8, which misses, and is no better than guessing one value for all (rev-vdW-DF2 was 4.0 decades off, too high in 8, and misses). About half of those references are our estimates from the dose that saturates a face, whereas the calculation is for its best site. The 12 chances that H₂ or CH₄ reacts at a collision with a metal were 1.6 decades off, too high in 12, which passes (rev-vdW-DF2 was 1.0 decades off, too high in 10, and passes). The 43 full layers' densities were 27% off, which misses. On metals the outcome was right for 42 of 43 molecules that react on heating, and 18 of 27 that leave whole, which misses. Another 5 of its slowest cases hadn't ended. No rate was checked for a precursor of Mo, Ru or Hf, on a native oxide, or for any precursor on a layer.", "In r²SCAN+rVV10, 39 bound states moved by 0.02 eV on average (1% of the binding), and by 0.2 eV at most. The tops of 34 fastest reactions moved by 0.11 eV (11% of the barrier): four were lower by 0.1 to 0.5 eV, and three were higher, the worst by 0.8 and 1.2 eV. Once a slower reaction's top fell by 0.5 eV, which made it the fastest. Both searches share their potentials and their rules for sites, so they can miss the same path.", "Outside the rates, energies are electronic ones, extrapolated to no smearing, with no zero-point, thermal or entropy terms and no spin–orbit coupling. They hold for this slab and coverage, and the slab's size wasn't varied for this case.", "The face is one ideal slab, without steps, defects or impurities other than any that its description names, and it carries one such molecule in each cell.", "These are calculated steps on ideal slabs, and no forecast of whether or where a film grows, even where the methods agree. A rule that we built on such steps called 22 of 50 published cases of selective deposition rightly (44%), where always saying “no selectivity” gets 25.", "The SiO₂ slab isn't in its lowest form. The values here count from the slab as it was prepared, unless they say otherwise."], "doubts": ["This is one patch of 1.5 nm² of one glass, whose sites differ from each other and from other patches'. It has strained small rings, and hollows about 5 Å deep."], "binding": {"value": {"quantity": "adsorption energy, which is negative where it binds. With its sign turned it's the barrier to desorption, if none lies in the way of adsorption", "eV": {"r²SCAN+rVV10": -1.71, "HSE06-D3(BJ)": -1.72, "optB88-vdW": -1.96, "rev-vdW-DF2": -1.52, "ωB97M-V": -1.78}, "agreement": "The slab's 5 methods with dispersion agree on the sign, and span 0.44 eV, or 26% of r²SCAN+rVV10's value."}, "held_by": "1 bond between its N and the face's Si, 1 bond between its Hf and the face's O and 1 hydrogen bond between its N and the face's H", "shortest_distances_Å": {"its N to the face's Si": 1.88, "its Hf to the face's O": 2.26, "its N to the face's H": 1.71}, "its_most_stretched_bond": "Hf–N, by 10%", "states": {"the surface alone": {"bonded_neighbours_Å": {"Si75": "O73 1.61, O64 1.63, O80 1.63, O89 1.64", "O80": "Si75 1.63, Si79 1.64"}, "bader_charges_e": {"Si75": 3.35, "O80": -1.67}, "gap_eV": {"r²SCAN+rVV10": 6.22, "HSE06-D3(BJ)": 7.34}, "band_edges_from_the_vacuum_eV": {"r²SCAN+rVV10": {"highest_filled": -8.15, "lowest_empty": -1.93}, "HSE06-D3(BJ)": {"highest_filled": -9.09, "lowest_empty": -1.75}}, "dipole_e_Å": -0.49}, "the free molecule": {"bonded_neighbours_Å": {"Hf102": "N117 2.03, N105 2.04, N141 2.05, N129 2.05", "N129": "C130 1.45, C128 1.45, Hf102 2.05"}, "bader_charges_e": {"Hf102": 2.41, "N129": -1.27}, "homo_lumo_gap_eV": {"r²SCAN+rVV10": 4.32, "HSE06-D3(BJ)": 4.78}}, "the bound molecule": {"bonded_neighbours_Å": {"Si75": "O73 1.67, O89 1.69, O64 1.69, O80 1.83, N129 1.88", "O80": "Si79 1.63, Si75 1.83, Hf102 2.26", "Hf102": "N117 2.01, N141 2.04, N105 2.10, N129 2.25, O80 2.26", "N129": "C130 1.48, C128 1.50, Si75 1.88, Hf102 2.25"}, "bader_charges_e": {"Si75": 3.32, "O80": -1.64, "Hf102": 2.45, "N129": -1.43, "sum over the atoms from the gas": 0.15}, "gap_eV": {"r²SCAN+rVV10": 3.98, "HSE06-D3(BJ)": 4.8}, "dipole_e_Å": 0.32}}, "vibrations": {"method": "r²SCAN+rVV10, harmonic, with imaginary wavenumbers written as negative", "moving_atoms": "C12H33HfN4OSi", "zero_point_energy_less_the_reactants_eV": 0.16, "wavenumbers_per_cm": [3133, 3117, 3114, 3110, 3109, 3106, 3105, 3102, 3099, 3098, 3092, 3092, 3047, 3042, 3038, 3031, 3029, 3029, 3024, 3023, 3022, 3021, 3018, 3013, 2996, 2980, 2964, 2954, 2952, 2933, 2931, 2927, 2566, 1514, 1510, 1508, 1506, 1501, 1500, 1499, 1498, 1495, 1493, 1487, 1485, 1485, 1482, 1476, 1475, 1472, 1469, 1463, 1461, 1446, 1445, 1440, 1439, 1417, 1392, 1391, 1386, 1384, 1378, 1374, 1370, 1337, 1335, 1331, 1325, 1235, 1231, 1223, 1216, 1200, 1182, 1166, 1153, 1146, 1141, 1127, 1125, 1124, 1097, 1096, 1094, 1093, 1070, 1067, 1065, 1054, 1027, 1014, 1000, 988, 981, 896, 888, 869, 866, 819, 812, 804, 792, 784, 644, 617, 597, 586, 563, 554, 547, 505, 471, 433, 429, 416, 394, 374, 350, 347, 321, 308, 298, 294, 275, 273, 261, 257, 256, 251, 240, 232, 212, 204, 195, 180, 172, 165, 160, 155, 135, 124, 118, 113, 106, 95, 89, 80, 69, 68, 62, 54, 53, 39, 32, 14]}, "positions_Å": "O64 -0.18 9.12 13.94; O73 2.09 9.68 14.49; Si75 1.08 8.37 14.79; Si79 -1.12 6.31 14.62; O80 -0.11 7.21 15.54; O89 1.82 7.10 13.96; Hf102 1.03 6.34 17.28; C103 -1.73 3.42 18.64; C104 -0.80 4.60 18.92; N105 -0.85 5.65 17.90; C106 -2.09 6.43 18.01; H107 -1.50 2.95 17.68; H108 -1.63 2.66 19.42; H109 -2.78 3.73 18.61; H110 -1.04 5.03 19.91; H111 0.23 4.24 19.00; H112 -2.14 7.19 17.23; H113 -2.98 5.80 17.91; H114 -2.15 6.93 18.99; C115 1.79 2.63 15.38; C116 1.79 3.37 16.70; N117 2.12 4.79 16.59; C118 3.47 4.98 16.06; H119 1.01 3.01 14.72; H120 1.63 1.56 15.53; H121 2.74 2.73 14.86; H122 2.50 2.89 17.39; H123 0.80 3.28 17.17; H124 3.83 5.99 16.23; H125 3.52 4.80 14.98; H126 4.17 4.30 16.55; C127 -0.33 9.58 17.45; C128 1.18 9.49 17.36; N129 1.72 8.35 16.56; C130 3.20 8.43 16.65; H131 -0.59 10.46 18.02; H132 -0.80 9.67 16.47; H133 -0.76 8.71 17.95; H134 1.58 10.42 16.91; H135 1.62 9.41 18.36; H136 3.67 7.92 15.82; H137 3.53 9.47 16.63; H138 3.53 7.98 17.60; C139 3.04 4.88 20.47; C140 3.12 6.13 19.59; N141 1.82 6.62 19.15; C142 1.10 7.32 20.19; H143 4.03 4.58 20.80; H144 2.43 5.05 21.36; H145 2.60 4.06 19.91; H146 3.73 5.90 18.72; H147 3.64 6.93 20.14; H148 0.90 6.69 21.06; H149 1.66 8.20 20.55; H150 0.13 7.68 19.82"}, "reactions": [{"sort": "exchange of its NEtMe with the face's O–H", "equation": "O–H* + Hf(NEtMe)₄ → O–Hf(NEtMe)₃* + HNEtMe, with further changes of bonds", "reacting_bonds": {"where_the_path's_search_began": "at an OH bonded to one Si, with that group's own hydrogen", "bonds_to_form": ["H93–N105", "Hf102–O92"], "bonds_to_break": ["O92–H93"], "bonds_free_to_break_or_stay": ["Hf102–N105"]}, "outcome": "No barrier was found along this path. DFT followed it downhill to the reacted state. It starts 0.26 eV below the reactants apart, with the gas's nearest atom 2.4 Å from one of the surface's.", "values": [{"quantity": "reaction energy with all the products on the surface, from the reactants apart", "eV": {"r²SCAN+rVV10": -3.45, "HSE06-D3(BJ)": -3.51, "optB88-vdW": -3.72, "rev-vdW-DF2": -3.26, "ωB97M-V": -3.53}, "agreement": "The slab's 5 methods with dispersion agree on the sign, and span 0.46 eV, or 13% of r²SCAN+rVV10's value."}, {"quantity": "reaction energy with the by-product in the gas, from the reactants apart", "eV": {"r²SCAN+rVV10": -2.05, "HSE06-D3(BJ)": -2.17, "optB88-vdW": -2.23, "rev-vdW-DF2": -2.0, "ωB97M-V": -2.01}, "agreement": "The slab's 5 methods with dispersion agree on the sign, and span 0.23 eV, or 11% of r²SCAN+rVV10's value."}, {"quantity": "desorption energy of the by-product, which includes the surface's relaxation afterwards, with no barrier searched for", "eV": {"r²SCAN+rVV10": 1.4, "HSE06-D3(BJ)": 1.35, "optB88-vdW": 1.49, "rev-vdW-DF2": 1.27, "ωB97M-V": 1.51}, "agreement": "The slab's 5 methods with dispersion agree on the sign, and span 0.24 eV, or 17% of r²SCAN+rVV10's value."}], "states": [{"state": "the path's start", "is": "no minimum, but the point from which DFT's free relaxation began, as the potential's search placed it", "energy_eV": -0.26, "lengths_Å": {"H93–N105": 4.48, "Hf102–O92": 5.45, "O92–H93": 0.96, "Hf102–N105": 2.04}}, {"state": "the path's end", "is": "a minimum", "energy_eV": -3.45, "lengths_Å": {"H93–N105": 1.02, "Hf102–O92": 1.97, "O92–H93": 2.53, "Hf102–N105": 2.39}, "bonded_neighbours_Å": {"O92": "Si71 1.60, Hf102 1.97", "H93": "N105 1.02", "Hf102": "O92 1.97, N117 2.00, N129 2.02, N141 2.31, N105 2.39", "N105": "H93 1.02, C106 1.47, C104 1.49, Hf102 2.39"}, "bader_charges_e": {"O92": -1.53, "H93": 0.38, "Hf102": 2.5, "N105": -1.1}, "gap_eV": {"r²SCAN+rVV10": 4.48, "HSE06-D3(BJ)": 5.2}, "dipole_e_Å": 0.57, "other_bonds_since_the_reactants": "H101–N141 formed, and O100–H101 parted"}, {"state": "the surface after the step", "is": "a minimum", "lengths_Å": {"Hf102–O92": 1.94}, "bonded_neighbours_Å": {"O92": "Si71 1.61, Hf102 1.94", "Hf102": "O92 1.94, N129 1.98, N117 1.99, N141 2.20, C118 2.82"}, "bader_charges_e": {"O92": -1.51, "Hf102": 2.46}, "gap_eV": {"r²SCAN+rVV10": 4.72, "HSE06-D3(BJ)": 5.54}, "band_edges_from_the_vacuum_eV": {"r²SCAN+rVV10": {"highest_filled": -5.51, "lowest_empty": -0.78}, "HSE06-D3(BJ)": {"highest_filled": -6.15, "lowest_empty": -0.62}}, "dipole_e_Å": 0.47, "other_bonds_since_the_reactants": "H101–N141 formed, and O100–H101 parted"}, {"state": "the leaving gas", "is": "a molecule of C₃H₉N", "lengths_Å": {"H93–N105": 1.01}, "bonded_neighbours_Å": {"H93": "N105 1.01", "N105": "H93 1.01, C106 1.45, C104 1.45"}, "bader_charges_e": {"H93": 0.33, "N105": -1.03}, "homo_lumo_gap_eV": {"r²SCAN+rVV10": 5.16, "HSE06-D3(BJ)": 5.61}}], "positions_Å": {"the surface after the step": "Si71 10.30 0.74 14.49; O92 11.24 0.95 15.78; H101 12.24 4.31 16.26; Hf102 12.09 1.80 17.31; C115 9.92 0.98 20.76; C116 10.83 2.09 20.25; N117 10.84 2.22 18.80; C118 9.61 2.76 18.24; H119 10.23 0.02 20.34; H120 8.88 1.16 20.49; H121 9.97 0.92 21.85; H122 10.52 3.05 20.69; H123 11.85 1.91 20.59; H124 8.74 2.12 18.39; H125 9.70 2.88 17.15; H126 9.39 3.76 18.64; C127 14.25 0.13 20.27; C128 14.31 1.16 19.15; N129 13.65 0.74 17.92; C130 14.30 -0.37 17.23; H131 14.79 -0.78 20.00; H132 13.22 -0.15 20.49; H133 14.70 0.53 21.18; H134 13.83 2.09 19.50; H135 15.36 1.42 18.94; H136 13.79 -0.55 16.28; H137 14.25 -1.30 17.79; H138 15.35 -0.14 17.02; C139 12.83 5.12 18.70; C140 13.75 4.58 17.63; N141 13.03 3.69 16.68; C142 13.93 3.29 15.56; H143 13.38 5.83 19.33; H144 12.44 4.32 19.34; H145 11.99 5.64 18.24; H146 14.59 4.02 18.05; H147 14.18 5.40 17.05; H148 14.78 2.73 15.95; H149 14.29 4.17 15.03; H150 13.38 2.67 14.85"}, "notes_on_the_results": {"doubts": ["By the path's end, H101–N141 formed, and O100–H101 parted too. The energies include that."]}}], "rates": {"about": "Rates are by transition-state theory, from each named method's energies on r²SCAN+rVV10's structures, with a value for each temperature. The spread is the range of the methods' logarithms. rev-vdW-DF2 and optB88-vdW are close kin, so their agreement shows little. Gases are ideal, with their translation, rigid rotation, symmetry number and spin. Calculated vibrations are r²SCAN+rVV10's harmonic ones, of the whole molecule and of the surface's light atoms that it engages. A small imaginary one counts as real, and any under 50 cm⁻¹ is raised to that. Every site is taken to cover 0.2 nm², to match the calculated one, to ignore its neighbours and to trap each molecule that strikes it while it's empty. Desorption follows from that by detailed balance. “At once” marks a constant over kT/h, about 10¹³ s⁻¹, where this theory fails and no spread is given. A reaction's rate is how fast an unreacted site is converted for good, if that were its only reaction. A product can fall back until its by-product leaves, or until a further step uses it up, which is assumed to take a second. Only the time that a site spends unreacted is counted, so a rate can exceed that step's. A reaction with no barrier, whose product lies below the bound molecule, is taken straight from the gas, with no wait as that molecule, so its rate is an upper limit. The rate includes the wait for a molecule, so it can't exceed the collisions, and methods that all reach that limit may still differ on the barrier. Tunnelling, other conformers and a weakly bound molecule's free gliding are left out, so the spread isn't the whole error. These are single steps on an ideal face, and not rates of growth.", "celsius": [150, 250, 350, 450], "gas_pressure_Pa": 10, "log10_collisions_with_a_site_per_second": [4.1, 4.1, 4.0, 4.0], "the_whole_molecule": {"vibrations": "calculated", "entropy_of_adsorption_J_per_mol_K_at_250_C_and_1_bar": -284, "desorption": {"log10_prefactor_per_second_at_250_C": 22.7, "arrhenius_activation_energy_eV_at_250_C": {"r²SCAN+rVV10": 1.55, "rev-vdW-DF2": 1.36, "optB88-vdW": 1.8, "HSE06-D3(BJ)": 1.56, "ωB97M-V": 1.63}, "log10_rate_constant_per_second": {"r²SCAN+rVV10": [4.2, 7.7, 10.1, 11.8], "rev-vdW-DF2": [6.4, 9.5, 11.6, 13.1], "optB88-vdW": [1.2, 5.3, 8.1, 10.1], "HSE06-D3(BJ)": [4.0, 7.6, 10.0, 11.7], "ωB97M-V": [3.2, 7.0, 9.5, 11.3], "spread": [5.2, 4.2, 3.5, 3.0]}}, "log10_share_of_sites_taken_if_it_did_not_react": {"r²SCAN+rVV10": [-0.3, -3.7, -6.1, -7.8], "rev-vdW-DF2": [-2.3, -5.5, -7.6, -9.2], "optB88-vdW": [0.0, -1.3, -4.1, -6.1], "HSE06-D3(BJ)": [-0.3, -3.6, -6.0, -7.8], "ωB97M-V": [-0.1, -2.9, -5.5, -7.3], "spread": [2.3, 4.2, 3.5, 3.1]}}, "reactions": [{"equation": "O–H* + Hf(NEtMe)₄ → O–Hf(NEtMe)₃* + HNEtMe, with further changes of bonds", "note": "No barrier was found on the path to its product, so its rate is an upper limit.", "vibrations": "calculated", "desorption_of_its_by_product": {"log10_prefactor_per_second_at_250_C": 18.1, "arrhenius_activation_energy_eV_at_250_C": {"r²SCAN+rVV10": 1.23, "rev-vdW-DF2": 1.09, "optB88-vdW": 1.32, "HSE06-D3(BJ)": 1.17, "ωB97M-V": 1.34}, "log10_rate_constant_per_second": {"r²SCAN+rVV10": [3.4, 6.2, 8.1, 9.4], "rev-vdW-DF2": [5.0, 7.5, 9.2, 10.4], "optB88-vdW": [2.4, 5.4, 7.4, 8.8], "HSE06-D3(BJ)": [4.0, 6.7, 8.5, 9.8], "ωB97M-V": [2.1, 5.1, 7.2, 8.7], "spread": [2.9, 2.4, 2.0, 1.7]}}, "log10_chance_that_a_colliding_molecule_reacts_before_it_leaves": {"r²SCAN+rVV10": [0.0, 0.0, 0.0, 0.0], "rev-vdW-DF2": [0.0, 0.0, 0.0, 0.0], "optB88-vdW": [0.0, 0.0, 0.0, 0.0], "HSE06-D3(BJ)": [0.0, 0.0, 0.0, 0.0], "ωB97M-V": [0.0, 0.0, 0.0, 0.0], "spread": [0.0, 0.0, 0.0, 0.0]}, "log10_rate_per_site_per_second": {"r²SCAN+rVV10": [4.1, 4.1, 4.0, 4.0], "rev-vdW-DF2": [4.1, 4.1, 4.0, 4.0], "optB88-vdW": [4.1, 4.1, 4.0, 4.0], "HSE06-D3(BJ)": [4.1, 4.1, 4.0, 4.0], "ωB97M-V": [4.1, 4.1, 4.0, 4.0], "spread": [0.0, 0.0, 0.0, 0.0]}}]}, "run_times": ["placing of the adsorbate's starts, by geometry alone: 7 s on 4 vCPUs (AMD EPYC).", "relaxations with a learned potential, and not DFT, 2 runs (150 atoms): 2 to 74 s each on one shared H100.", "anneals by molecular dynamics, and relaxations with a learned potential, and not DFT, 2 runs (137 to 150 atoms): 29 to 61 s each on one shared H100.", "search for poses with the learned potential PET-MAD-S 1.6.0 and D3 (150 atoms): 2,442 s on 16 vCPUs (AMD EPYC).", "r²SCAN+rVV10 relaxation, with the learned potential PET-MAD choosing the steps, 17 runs (101 to 150 atoms): 36 to 143 s each on 16 vCPUs (AMD EPYC).", "r²SCAN+rVV10 single point, with a search for lower electronic states, 10 runs (101 to 150 atoms): 43 to 130 s each on 16 vCPUs (AMD EPYC).", "r²SCAN+rVV10 relaxation of a molecule in the DFT code, with the learned potential PET-MAD choosing the steps (49 atoms): 53 s on 16 vCPUs (AMD EPYC).", "r²SCAN+rVV10 single point of a molecule in the DFT code, with a search for lower electronic states (49 atoms): 85 s on 16 vCPUs (AMD EPYC).", "search for the step's paths with the learned potential PET-MAD and D3(BJ) (150 atoms): 9,830 s on 16 vCPUs (AMD EPYC).", "first guesses at the step's saddles with the learned potential PET-MAD and D3(BJ) (150 atoms): 790 s on 16 vCPUs (AMD EPYC).", "searches for saddles and their ends with a learned potential, and not DFT, 3 runs (150 atoms): 42 to 318 s each on one shared H100.", "turning groups about their bonds, with no energies: 2 s on 4 vCPUs (AMD EPYC).", "checks of the proposed structures with the learned potential PET-MAD and D3(BJ) (150 atoms): 331 s on 8 vCPUs (Intel Xeon).", "r²SCAN+rVV10 search for saddles and their ends in the DFT code, with the learned potential PET-MAD choosing the steps (150 atoms): 512 s on 16 vCPUs (AMD EPYC).", "r²SCAN+rVV10 relaxation of a molecule in the DFT code, with the learned potential PET-MAD choosing the steps (13 atoms): 21 s on 8 vCPUs (AMD EPYC).", "r²SCAN+rVV10 single point of a molecule in the DFT code, with a search for lower electronic states (13 atoms): 21 s on 8 vCPUs (AMD EPYC).", "rev-vdW-DF2 single point of a molecule in the DFT code, with a search for lower electronic states (49 atoms): 31 s on 16 vCPUs (AMD EPYC).", "optB88-vdW single point of a molecule in the DFT code, with a search for lower electronic states (49 atoms): 30 s on 16 vCPUs (AMD EPYC).", "HSE06-D3(BJ) single point of a molecule in the DFT code, with a search for lower electronic states (49 atoms): 14 s on one H200.", "ωB97M-V single point of a molecule in the DFT code, with a search for lower electronic states (49 atoms): 20 s on one H200.", "rev-vdW-DF2 single point of a molecule in the DFT code, with a search for lower electronic states (13 atoms): 28 s on 8 vCPUs (AMD EPYC).", "optB88-vdW single point of a molecule in the DFT code, with a search for lower electronic states (13 atoms): 29 s on 8 vCPUs (AMD EPYC).", "HSE06-D3(BJ) single point of a molecule in the DFT code, with a search for lower electronic states (13 atoms): 31 s on 8 vCPUs (AMD EPYC).", "ωB97M-V single point of a molecule in the DFT code, with a search for lower electronic states (13 atoms): 93 s on 8 vCPUs (Intel Xeon).", "rev-vdW-DF2 single point, with a search for lower electronic states, 3 runs (101 to 150 atoms): 30 to 84 s each on 16 vCPUs (AMD EPYC, Intel Xeon).", "optB88-vdW single point, with a search for lower electronic states, 3 runs (101 to 150 atoms): 29 to 53 s each on 16 vCPUs (AMD EPYC).", "HSE06-D3(BJ) single point, with a search for lower electronic states, 2 runs (101 to 150 atoms): 13 to 16 s each on one H200.", "ωB97M-V single point, with a search for lower electronic states, 2 runs (101 to 150 atoms): 31 to 32 s each on one H200.", "rev-vdW-DF2 single points on 2 structures in the DFT code, with a search for lower electronic states (150 atoms): 92 s on 16 vCPUs (AMD EPYC).", "optB88-vdW single points on 2 structures in the DFT code, with a search for lower electronic states (150 atoms): 125 s on 16 vCPUs (AMD EPYC).", "HSE06-D3(BJ) single points on 2 structures in the DFT code, with a search for lower electronic states (150 atoms): 30 s on one H200.", "ωB97M-V single points on 2 structures in the DFT code, with a search for lower electronic states (150 atoms): 60 s on one H200.", "r²SCAN+rVV10 force constants by finite differences in the DFT code, 20 runs (49 to 150 atoms): 98 to 1,398 s each on 16 vCPUs (AMD EPYC, Intel Xeon).", "r²SCAN+rVV10 force constants by finite differences in the DFT code (13 atoms): 289 s on 8 vCPUs (AMD EPYC).", "HSE06-D3(BJ) single point, with a search for lower electronic states (150 atoms): 216 s on 16 vCPUs (AMD EPYC).", "a run of the DFT code that needed more memory (150 atoms): 654 s on 16 vCPUs (AMD EPYC).", "ωB97M-V single point, with a search for lower electronic states (150 atoms): 549 s on 32 vCPUs (AMD EPYC)."]}